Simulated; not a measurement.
{"formula": "YCo2BC", "space_group": "Cmcm", "property": "relaxed structure and formation energy", "method": {"name": "r²SCAN", "program": "dft", "known_error": "On alloys and other crystals with few anions or none in our tests, it missed measured formation enthalpies by 0.05 eV per atom and volumes by 1.5% on average. Its competing phases and elements may have used any of our builds. Put on one zero, their energies agreed within 0.13 meV per atom in nine of ten, but about one magnetic run in fifty ended in another state."}, "notes": ["A learned potential took the relaxation's first steps, and DFT finished it. No distortion of lower symmetry was looked for, except any that an order of spins or orbitals brings, so the crystal may be unstable against one.", "The hull is built from a list of measured and predicted phases of these elements, in the same method. Most of those were relaxed by a learned potential and then loosely by DFT, which in a few left the potential's cell as it was.", "In our tests the cohesive energies of 22 transition metals missed by 0.4 eV per atom on average, and a compound carries its elements' errors in proportion.", "The states at the Fermi level are averaged over about 0.1 eV.", "Our list of phases has no other structure of this formula, so none was compared.", "r²SCAN puts the magnetic metals Cr, Fe and Co too low in energy beside many of their compounds, so one that has been made can seem unstable, most of all where that element is among its competing phases. In our tests, the formation energies of CoSb, Co₂P, Zr₂Co, HfCo₂, FeGe, FeSi and Cr₃Si lay about 0.1 to 0.2 eV per atom above measured ones, but those of Pt's alloys with Cr or Fe (CrPt₃, FePt, FePt₃ and Fe₃Pt) lay about as far below."], "structure": {"cell": {"a": 3.527, "b": 9.928, "c": 6.488}, "sites": [["Y", "4c", 0, 0.447, 0.25], ["Co", "8f", 0, 0.1713, 0.0617], ["B", "4c", 0, 0.7295, 0.25], ["C", "4a", 0, 0, 0]], "relaxed_in": "r²SCAN", "before_relaxation": {"source": "a calculated one from the Alexandria database", "space_group": "Cmcm", "cell": {"a": 3.539, "b": 10.02, "c": 6.529}, "sites": [["Y", "4c", 0, 0.4475, 0.25], ["Co", "8f", 0, 0.1718, 0.0618], ["B", "4c", 0, 0.7295, 0.25], ["C", "4a", 0, 0, 0]]}}, "values": {"formation_energy_eV_per_atom": -0.255, "energy_above_hull_meV_per_atom": 162, "cohesive_energy_eV_per_atom": 5.73, "band_gap_eV": 0.0, "states_at_fermi_level_per_eV_per_atom": 0.56, "unenhanced_sommerfeld_coefficient_mJ_per_K2_per_mol_of_atoms": 1.32, "density_g_per_cm3": 6.71, "volume_Å3_per_atom": 11.36, "magnetic_order": "none", "dimensions_of_bonding": 3, "is_polar": false, "nearest_neighbours_Å": {"Co–C": 1.75, "Co–B": 2.22, "Y–C": 2.45}, "neighbours": {"Y": "4 C at 2.45 Å, 3 B (2 at 2.79 and 1 at 2.80 Å), 10 Co (4 at 2.93, 2 at 3.00 and 4 at 3.09 Å) and 4 Y (2 at 3.41 and 2 at 3.53 Å)", "Co": "1 C at 1.75 Å, 3 B (2 at 2.22 and 1 at 2.25 Å), 3 Co (1 at 2.44 and 2 at 2.49 Å) and 5 Y (2 at 2.93, 1 at 3.00 and 2 at 3.09 Å) [CoCB₃ tetrahedron, uneven bonds, angles 103 to 112°]", "B": "6 Co (4 at 2.22 and 2 at 2.25 Å) and 3 Y (2 at 2.79 and 1 at 2.80 Å)", "C": "2 Co at 1.75 Å (180° apart) and 4 Y at 2.45 Å"}, "lowest_mixture_of_other_formulas": [{"formula": "YCo2B2", "space_group": "I4/mmm", "share_of_atoms": 0.5, "formation_energy_eV_per_atom": -0.526, "structure_is_from": "the Materials Project"}, {"formula": "YCoC2", "space_group": "Cc", "share_of_atoms": 0.4, "formation_energy_eV_per_atom": -0.387, "structure_is_by_analogy": true}, {"formula": "Co", "share_of_atoms": 0.1}], "energy_above_that_mixture_meV_per_atom": 162}, "notes_on_the_results": {"notes": ["Through its 4 C, Y shares edges with 4 Y, and corners with 4 Y (Y–C–Y 180°). That count leaves out Co and B.", "The formation energy is relative to hcp Y (ferromagnetic in r²SCAN, unlike the real metal; the moments lower that metal by about 40 meV per Y atom), ferromagnetic fcc Co (lower in r²SCAN than its usual form), α-rhombohedral B and graphite.", "No lower state came from starting with parallel or opposed spins."]}, "run_times": {"relaxation_and_ground_state": ["The learned potential PET-OMat, first guess at the structure, which DFT may not use (10 atoms): 6 s on 4 vCPUs (AMD EPYC).", "r²SCAN single point, 8 runs (10 atoms): from 11 s (400 k-points, light settings) to 40 s (400 k-points, spin-polarised, light settings) on 4 vCPUs (Intel Xeon), summing to 3.3 min.", "r²SCAN single point, 3 runs (spin-polarised, light settings): from 8 s to 23 s (both of those: 20 atoms, 200 k-points) on 16 vCPUs, summing to 43 s.", "r²SCAN relaxation (10 atoms, 384 k-points, 5 steps): 5 s on 16 vCPUs (AMD EPYC).", "r²SCAN single point with band energies (10 atoms, 400 k-points, bands at 333 k-points): 6 s on 16 vCPUs (AMD EPYC).", "Together these used 28 vCPU-minutes."]}}